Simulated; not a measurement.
{"formula": "Ag2BeSnS4", "space_group": "I-4", "property": "point defect", "of": {"defect": "Ag vacancy", "site": ["Ag", "2a", 0, 0, 0]}, "method": {"name": "HSE06 supercell at one k-point, with the atoms held where r²SCAN left them after a search in PBEsol, and corrected for its size", "program": "VASP 6.6.1, with our DFT code for the band gap and the permittivities, and pydefect 0.10.1 for the correction"}, "notes": ["Charges from +1 to −1 were calculated, in a supercell of 48 atoms whose images lie 10.4 Å apart. There, at one mean-value k-point, away from Γ, VASP relaxed nine defect structures with PBEsol, and then, with r²SCAN, the best at each charge that the defect held. A relaxation stops, often at its first step in the second functional, once it is predicted to gain under 4 meV more in the first or 8 meV in the second, and that gain is counted. One that runs out of steps may have up to 50 meV left. The size correction (after Kumagai and Oba) uses a static permittivity of 9.5 to 9.7 by axis. Of two sites it is on the one that is lowest at a charge of −1, by 0.09 eV in PBEsol. Its other charges were started only there, and on another site its levels may differ.", "VASP then ran HSE06 on three of the defect's structures and on the perfect cell, with the atoms held. Those are the states that were stable in r²SCAN or might become so, and the hybrid hasn't tested any other charge. The valence-band top is the perfect cell's highest level, moved by r²SCAN's step from its k-point to the true top, and the gap of 2.1 eV is HSE06's by our DFT code. These values leave out spin–orbit coupling, which hardly changes the ground state's gap.", "A shallow level's depth isn't the hybrid's own, since the model takes its mass and permittivity from the study in r²SCAN.", "The remaining notes are on the crystal's structure and ground state.", "r²SCAN puts Cu's and Ag's filled d levels too high, so such a compound's gap is typically 0.6 to 1.1 eV too narrow, and can close."], "caution": "Some of these results are doubtful; see the notes after them.", "structure": {"cell": {"a": 5.734, "c": 10.32}, "sites": [["Ag", "2a", 0, 0, 0], ["Ag", "2c", 0, 0.5, 0.25], ["Be", "2b", 0, 0, 0.5], ["Sn", "2d", 0, 0.5, 0.75], ["S", "8g", 0.2079, 0.2273, 0.6133]], "relaxed_in": "r²SCAN", "starting_structure": "a calculated one from the Alexandria database"}, "values": {"host_band_gap_eV": 2.08, "stable_charges": [0, -1], "transition_levels": [{"charges": "0/-1", "above_valence_band_eV": 0.12, "below_conduction_band_eV": 1.96, "kind": "shallow acceptor"}]}, "ground_state": {"method": "r²SCAN", "program": "our DFT code", "energy_above_hull_meV_per_atom": 2, "magnetic_order": "none"}, "notes_on_the_results": {"notes": ["As the Fermi level rises through the gap, the defect's charge goes from 0 to −1. (0/−1) is shallow: no deeper state of its hole was found, and a hydrogen-like model with a calculated band mass of 0.82 free-electron masses binds it by roughly 0.12 eV. No positive state was found to be stable in the gap (though the crossing (+1/−1) lies only 0.12 eV inside the valence band).", "Counting from the valence-band top, the study from r²SCAN's energies, in the same gap, has (0/−1) shallow, about 0.12 eV from the valence-band top by a hydrogen-like model.", "At a charge of −1, its 4 nearest S (at first 2.57 Å away) move about 0.1 Å inwards.", "In HSE06 some of the charge is in a band at a charge of 0, so that state is left out.", "These further numbers aren't settled. A state at a charge of 0 isn't counted, since some of the charge is in a band. If it is counted, then by HSE06's own states, at +1, 0 and −1, (0/−1) lies 0.18 eV above the valence-band top. The energy of so spread a hole depends on the cell. At its one k-point, the perfect crystal's highest filled level lies 0.07 eV below the valence-band top, and the hole gains up to 0.13 eV by exchange with itself."], "on_the_method": {"known_error": "This sort of defect wasn't checked systematically, but donors' levels deeper than 0.1 eV were 0.3 eV from measured ones on average, and anion vacancies' 0.5 eV."}}, "run_times": {"this_property": ["Our DFT code, r²SCAN single point (8 atoms, 4×4×4 k-mesh): 7 s on 4 vCPUs (AMD EPYC).", "Our DFT code, HSE06 single point with band energies (8 atoms, 5×5×5 k-mesh, bands at 3 k-points): 65 s on 16 vCPUs (AMD EPYC).", "Our DFT code, r²SCAN single point with band energies (8 atoms, 5×5×5 k-mesh, bands at 4 k-points): 8 s on 4 vCPUs (AMD EPYC).", "Our DFT code, r²SCAN DFPT Γ-point phonons, permittivity and Born charges with their ground state (8 atoms, 128 k-points, further k-points of its own for the field's response): 47 s on 16 vCPUs (AMD EPYC).", "pydefect, finite-size charge corrections, 10 runs: 2 to 3 s each on 4 vCPUs (AMD EPYC), summing to 24 s.", "Its runs, timed or not, include those on the perfect crystal, and the semilocal search for the defect's structures."]}}